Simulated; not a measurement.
{"formula": "SrCaLaSbO6", "space_group": "P-1", "property": "elastic stiffness", "method": {"name": "r²SCAN, from the stresses under strains of about 1% with the atoms relaxed, at 0 K", "program": "dft", "known_error": "In our tests of r²SCAN on semiconductors and insulators without moments, the bulk modulus was typically 6% from the measured one (167 crystals), and the shear modulus 4%, mostly too high (57)."}, "notes": ["The constants are the independent ones, in Voigt's notation, with x along a and y in the plane of a and b.", "The first three moduli are a polycrystal's, as Hill's means of Reuss's and Voigt's bounds, and they give the sound speeds and the Debye temperature. The hydrostatic bulk modulus is a single crystal's, in the limit of zero pressure. The minimum conductivity is Cahill's estimate of what vibrations alone would carry in the same solid fully disordered, at high temperature, and isn't the crystal's.", "An elastically stable crystal can still have unstable vibrations.", "The values leave out spin–orbit coupling.", "The remaining notes are on the crystal's structure and ground state.", "The gap in r²SCAN is typically 20 to 30% too narrow, by our tests."], "caution": "The crystal's structure or ground state is in some doubt; see the notes after the results.", "structure": {"cell": {"a": 5.789, "b": 6.016, "c": 8.366, "alpha": 90.12, "beta": 89.65, "gamma": 89.99}, "sites": [["Sr", "2i", 0.0116, 0.5503, 0.2461], ["Ca", "2i", 0.4845, 0.0462, 0.2543], ["La", "1a", 0, 0, 0], ["La", "1h", 0.5, 0.5, 0.5], ["Sb", "1b", 0, 0, 0.5], ["Sb", "1e", 0.5, 0.5, 0], ["O", "2i", 0.1224, 0.0399, 0.7233], ["O", "2i", 0.1756, 0.2714, 0.4357], ["O", "2i", 0.2151, 0.3245, 0.0387], ["O", "2i", 0.2772, 0.82, 0.4403], ["O", "2i", 0.3333, 0.7796, 0.0706], ["O", "2i", 0.4049, 0.5667, 0.7753]], "relaxed_in": "r²SCAN", "starting_structure": "a calculated one from the Materials Project"}, "values": {"bulk_modulus_GPa": 131, "shear_modulus_GPa": 58.2, "young_modulus_GPa": 152, "poisson_ratio": 0.31, "elastically_stable": true, "elastic_constants_GPa": {"C11": 200, "C12": 113, "C13": 80.1, "C22": 228, "C23": 77.1, "C33": 218, "C44": 54.8, "C55": 51.0, "C66": 71.8, "C14": -4.7, "C15": 1.5, "C16": 5.0, "C24": 6.6, "C25": 16.8, "C26": 6.1, "C34": 8.0, "C35": -14.4, "C36": 1.3, "C45": -6.0, "C46": 6.2, "C56": -4.5}, "density_g_per_cm3": 5.52, "hydrostatic_bulk_modulus_GPa": 131, "bulk_modulus_bounds_GPa": [131, 132], "shear_modulus_bounds_GPa": [55.9, 60.6], "universal_anisotropy_index": 0.43, "bulk_over_shear_modulus": 2.25, "young_moduli_along_x_y_z_GPa": [133, 150, 172], "linear_compressibilities_along_x_y_z_per_TPa": [2.64, 2.14, 2.88], "longitudinal_sound_speed_km_per_s": 6.15, "transverse_sound_speed_km_per_s": 3.25, "mean_sound_speed_km_per_s": 3.63, "debye_temperature_K": 443, "minimum_lattice_thermal_conductivity_W_per_m_K": 1.2}, "ground_state": {"method": "r²SCAN", "program": "dft", "energy_above_hull_meV_per_atom": 51, "magnetic_order": "none"}, "notes_on_the_results": {"notes": ["The remaining notes are on the crystal's structure and ground state.", "Learned potentials relaxed some other structures of this formula and put them higher, and DFT didn't calculate them, so one may still be lower."]}, "run_times": {"this_property": ["r²SCAN relaxation in a fixed cell for the elastic constants, 13 runs (20 atoms, 64 k-points): from 11 s to 57 s (both of those: 5 steps) on 16 vCPUs, summing to 6.0 min."]}}